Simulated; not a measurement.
{"formula": "CaZrBi", "space_group": "I4/mmm", "property": "electric field gradients and quadrupole couplings", "method": {"name": "r²SCAN+rVV10", "program": "dft", "known_error": "In our tests on 74 crystals, 83 quadrupole couplings of various elements lay typically 10% from the measured ones, and within 25% four times in five, though small ones can be far off."}, "notes": ["The gradients are for atoms at rest. Vzz is the tensor's principal value of largest size. A coupling is the size of eQVzz/h, for the isotope's tabulated quadrupole moment Q (Stone, IAEA, INDC(NDS)-0833, 2021, and for Bi arXiv:2503.19488). The gradients are calculated with harder PAW data than usual, which can change the gradients at elements other than Bi by about a tenth.", "Spin–orbit coupling is left out, which can move the gradients at and beside Bi. In our tests it moved some heavy elements' by next to nothing, and Bi's in Bi₂Se₃ by over half."], "caution": "Some of these results are doubtful; see the notes after them.", "structure": {"cell": {"a": 4.425, "c": 16.976}, "sites": [["Ca", "4e", 0, 0, 0.172], ["Zr", "4c", 0, 0.5, 0], ["Bi", "4e", 0, 0, 0.3685]], "relaxed_in": "r²SCAN+rVV10", "starting_structure": "a calculated one from the Open Quantum Materials Database"}, "values": {"sites": {"Ca": {"Vzz_1e21_V_per_m2": -1.29, "asymmetry": 0.0, "isotope": "43Ca", "quadrupole_coupling_size_MHz": 1.28, "highest_NQR_line_MHz": 0.274}, "Zr": {"Vzz_1e21_V_per_m2": -4.91, "asymmetry": 0.82, "isotope": "91Zr", "quadrupole_coupling_size_MHz": 20.9, "highest_NQR_line_MHz": 5.69}, "Bi": {"Vzz_1e21_V_per_m2": 4.89, "asymmetry": 0.0, "Vzz_axis": "along c (towards a neighbouring Ca)", "isotope": "209Bi", "quadrupole_coupling_size_MHz": 49.9, "highest_NQR_line_MHz": 8.31}}}, "ground_state": {"method": "r²SCAN+rVV10", "program": "dft", "energy_above_hull_meV_per_atom": 61, "magnetic_order": "none"}, "notes_on_the_results": {"notes": ["By Löwdin's projections, Bi's p orbital along the axis of Vzz holds 1.34 electrons, and the two across it 1.34 each on average. These counts move charge from anions to cations, so they compare only between sites with like neighbours, and to about 0.03 electron. In our tests an imbalance of under 0.2 electron followed the gradient poorly.", "At Ca and Zr, a coarser mesh of k-points may change the gradient by up to a quarter, or by 0.04 × 10²¹ V/m² where it is small.", "Where the asymmetry is near 1, Vzz's sign and axis say little.", "The remaining notes are on the crystal's structure and ground state.", "Another structure of this formula, one from OQMD in space group P4/nmm, lies 52 meV per atom below the crystal."]}, "run_times": {"this_property": ["r²SCAN+rVV10 single point with electric field gradients (6 atoms, 2,352 k-points, 800 eV cutoff): 21 s on 16 vCPUs (AMD EPYC).", "r²SCAN+rVV10 single point with electric field gradients (6 atoms, 1,125 k-points, 800 eV cutoff): 54 s on 4 vCPUs (Intel Xeon).", "r²SCAN+rVV10 single point (6 atoms, 512 k-points): 22 s on 4 vCPUs (Intel Xeon).", "Together these used 11 vCPU-minutes."]}}